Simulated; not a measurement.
{"formula": "SrTiO3", "space_group": "R-3c", "property": "point defect", "of": {"defect": "interstitial Ti"}, "method": {"name": "r²SCAN supercell at one k-point, searched from several starting structures in PBEsol, relaxed in VASP, given its energies by single points in our DFT code, corrected for its size, and set against HSE06's band edges", "program": "VASP 6.6.1 for the supercells' structures, with our DFT code for their energies, our DFT code for the band edges and the permittivity, and pydefect 0.10.1 for the correction", "known_error": "This sort of defect wasn't checked systematically, but donors' levels deeper than 0.1 eV were 0.4 eV from measured ones on average, and anion vacancies' 0.6 eV; formation energies were 0.5 eV off for Schottky and Frenkel pairs, nearly all in halides, and a like calculation of neutral oxygen vacancies was 0.8 eV off. All those tests but the oxygen vacancies' had VASP's energies for the supercells, and not our DFT code's. The cells weren't relaxed again in our DFT code, which would usually change the energies only slightly. A capture's relaxation and emission peak are more sensitive to that."}, "notes": ["Where Ti has a partly filled d or f shell, its levels are less sure, since r²SCAN misplaces such a shell.", "Each charge's spin was chosen at a k-point that splits degenerate levels, and in PBEsol unless another came close there, so a higher one may be the true one. Only its likeliest places were calculated, so a lower one may have been missed. Only the nearest neighbours are listed, so longer bonds may be left out. In such a compound of Ti, HSE06's gap may be too wide as well as too narrow, and the levels' depths err with it. The edges' error also passes into the formation energies of charged states, and of those with a shallow or localised carrier.", "The remaining notes are on the crystal's structure and ground state.", "The gap in r²SCAN is typically 20 to 30% too narrow, by our tests."], "caution": "Some of these results are doubtful; see the notes after them.", "values": {"host_band_gap_eV": 3.4, "stable_charges": [4, 3, 2], "further_charges_may_be_stable": true, "transition_levels": [{"charges": "+4/+3", "above_valence_band_eV": 2.77, "below_conduction_band_eV": 0.64, "kind": "electron localised at the defect"}, {"charges": "+3/+2", "above_valence_band_eV": null, "below_conduction_band_eV": null}], "formation_energy_with_fermi_level_at_valence_band_top_eV": {"+4": -8.67, "+3": -5.9, "+2": null}, "formation_energy_with_fermi_level_in_mid_gap_eV": -1.86, "growth_for_these_energies": {"favours_the_defect": "most", "chemical_potentials_from_elements_at_0_K_eV": {"Ti": -0.28}, "in_equilibrium_with": ["solid Sr₄Ti₃O₁₀ from the Materials Project", "solid Ti₂O from the Materials Project"]}, "opposite_growth": {"chemical_potentials_from_elements_at_0_K_eV": {"Ti": -8.86}, "in_equilibrium_with": ["O₂ gas at 1000 K and 1 bar", "solid Sr₄Ti₃O₁₀ from the Materials Project"], "adds_to_formation_energy_eV": 8.58}, "unpaired_electrons": {"+4": 0, "+3": 1}, "capture_of_a_carrier": {"charge_before": 3, "captures": "hole", "zero_phonon_line_eV": 2.77, "relaxation_energy_eV": 0.78, "mean_phonon_energy_meV": 61, "huang_rhys_factor": 12.7, "classical_barrier_to_nonradiative_capture_eV": 1.27, "emission_peak_if_radiative_eV": 1.99, "emission_width_at_300_K_eV": 0.57}}, "structure": {"cell": {"a": 5.526, "c": 13.518}, "sites": [["Sr", "6a", 0, 0, 0.25], ["Ti", "6b", 0, 0, 0], ["O", "18e", 0.4815, 0, 0.25]], "relaxed_in": "r²SCAN", "starting_structure": "a calculated one from the Open Quantum Materials Database"}, "ground_state": {"method": "r²SCAN", "program": "our DFT code", "energy_above_hull_meV_per_atom": 0, "magnetic_order": "none"}, "notes_on_the_results": {"notes": ["By its imaginary polar vibration the perfect crystal would distort at 0 K, and these numbers are for the undistorted form.", "Charges from +4 to 0 were calculated, in a supercell of 60 atoms whose images lie 9.6 Å apart. There, at one mean-value k-point, away from Γ, VASP relaxed twelve defect structures with PBEsol, and then, with r²SCAN, the best at each charge that the defect held. A relaxation stops, often at its first step in the second functional, once it is predicted to gain under 4 meV more in the first or 8 meV in the second, and that gain is counted. One that runs out of steps may have up to 50 meV left. The size correction (after Kumagai and Oba) uses a static permittivity taken as over 200. In our DFT code's perturbation theory with r²SCAN a polar vibration is imaginary, at 92i cm⁻¹, so the crystal has no static permittivity of its own, and that vibration is taken as real and very soft.", "Aligned by the mean electrostatic potential, HSE06's valence-band top lies 0.70 eV below r²SCAN's, and its conduction-band bottom 0.40 eV above r²SCAN's, whose gap is 2.31 eV with the supercell's settings. Unless it is said below, a deep level stays put while those edges move, so its depth changes by that edge's shift.", "The formation energies and levels are from single points in our DFT code with r²SCAN, at the same k-point, on the structures that VASP relaxed: the perfect cell's and the defect's at charges of +4, +3, +2 and 0, and also as the trapped electron distorts it. The elements' energies are our DFT code's too, as the chemical potentials are. The structures, the spins, the orbitals that decide which states count, the band masses and the relaxation that follows a capture are VASP's. So are r²SCAN's own gap and band edges above, and the energy by which the perfect crystal traps a carrier, which therefore compares only roughly with the energies here.", "At the level (+4/+3) the electron is localised on a single Ti (one with 5 O neighbours). Its energy is taken from the orbital that it fills, in the distorted cell with that orbital empty, since r²SCAN would spread it out, and moves with the conduction-band bottom from r²SCAN to HSE06. The level (+3/+2) isn't given: a further electron may well be held like the one before it, but this method can't show how deeply. It isn't known whether the defect can turn negative.", "At a charge of +4, it has 5 O at 1.80 to 2.02 Å, and one Sr atom has moved 0.8 Å away from it. At a charge of +3 the defect has the localised electron. 73% of its orbital is on one Ti, with 7% on one Sr nearby. The Ti's 5 bonds to O, of 1.80 to 2.02 Å, change by between −0.01 and +0.23 Å.", "At a charge of +2 it or the atoms near it can rearrange, but the best such structure that was found misses being stable by 0.60 eV where it comes nearest: it has 4 O at 1.91 Å.", "From its element at 0 K, whatever else that would form, it costs 0.27 eV less.", "At a charge of +3 the defect can capture a hole from the valence-band top, which frees 2.77 eV. The atoms then move, by 2.3 amu^½ Å in mass-weighted distance, and give 0.78 eV to phonons, so the emission peaks at 1.99 eV. Of that relaxation, 0.24 eV is the correction for the cell's size, mostly for the ions' polarisation beyond it. The motion and its forces are only those within the cell. By the forces that set off that motion, the phonons' mean energy is 61 meV, and so the Huang–Rhys factor is 13. That makes the band 0.51 eV wide at half its height in the cold, and 0.57 eV at 300 K. The two states' parabolas cross 1.3 eV up, which is the classical barrier to capture without light. Any error in HSE06's gap passes into these energies. Stiff modes rule the phonons' mean energy, so the Huang–Rhys factor is a lower bound. This isn't the light of a transition within Ti's own d or f shells, which wasn't calculated. The hole is taken from its band's edge, though by this method it first traps itself in this crystal, by perhaps 0.20 eV, which would lower the zero-phonon line by as much. In our tests in GaN, this method's emission peaks were 0.15 to 0.9 eV too low.", "These further numbers aren't settled. By r²SCAN's own states, at +4, +3, +2 and 0, without the trapped one, (+3/+2) lies 0.36 eV inside the conduction band.", "Whether a charge more negative than +2 is stable isn't known, since that turns on an energy that this method can't give.", "These numbers aren't settled, and are only for information. With the Fermi level at the valence-band top, the formation energy came out at −2.50 eV or less at a charge of +2, 0.89 eV or less at +1 and 4.30 eV or less at 0. A bound isn't a run's energy, but that of the next charge with a weakly bound carrier added.", "O₂ is taken as no richer than at 1000 K and 1 bar, and all else is at 0 K. With the Fermi level less than 2.17 eV above the valence-band top its energy is below zero, so it would form until it had pushed the Fermi level back."]}, "run_times": {"this_property": ["Our DFT code, r²SCAN single point, 8 runs: from 6 s (10 atoms, 4×4×4 k-mesh) to 60 s (61 atoms, 1 k-point, spin-polarised, charged cell) on 4 vCPUs, summing to 3.4 min.", "Our DFT code, HSE06 single point (10 atoms, 4×4×4 k-mesh): 10 s on 16 vCPUs (AMD EPYC).", "Our DFT code, r²SCAN single point with band energies, 2 runs (10 atoms, 243 k-points): 7 s (bands at 4 k-points) and 11 s (bands at 16 k-points) on 4 vCPUs.", "Our DFT code, r²SCAN DFPT Γ-point phonons, permittivity and Born charges with their ground state (10 atoms, 5×5×5 k-mesh, further k-points of its own for the field's response): 19 s on 16 vCPUs (AMD EPYC).", "pydefect, finite-size charge corrections, 22 runs: 2 to 5 s each on 4 vCPUs, summing to 66 s.", "Its runs, timed or not, include those on the perfect crystal, and any on an element, but not those behind its hull of competing phases."]}}